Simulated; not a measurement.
{"fragment": "EtCpH", "formula": "C7H10", "abbreviations": {"EtCpH": "1-ethylcyclopentadiene, C7H10"}, "face": "RuAl(110)", "about": "Part of a network of reactions for the thermal atomic layer deposition of RuAl on itself. The slab was cut from the crystal at rev-vdW-DF2's lattice (a = 2.993 Å), and is 6.3 Å thick, with its lowest 50% of atoms held and Al and Ru outermost. In rev-vdW-DF2 its surface energy is 42% above that of the lowest face that was tried, (100), at chemical potentials midway between those of the film's equilibria with its two neighbouring solids. In rev-vdW-DF2's tests of this slab with Cl, CO and an adatom, a finer k-mesh than the energies' moved an energy of adsorption by up to 0.007 eV (0.4%), a wider cell (where the site was the same) by 0.01 eV (0.6%), and more held layers by 0.05 eV (2.7%), where the percentages are of those energies' mean size. The clean slab has no moment in rev-vdW-DF2, but r²SCAN+rVV10 has a magnetic state that is 1 meV an atom lower, which isn't used.", "method": "Plane-wave PAW DFT. rev-vdW-DF2 made the structures and vibrations, from starts that learned potentials proposed, and r²SCAN+rVV10, optB88-vdW and RPBE are single points on those structures. optB88-vdW is close kin to rev-vdW-DF2, so their agreement shows little, and RPBE has no dispersion, so it binds large fragments too weakly. A star marks what is adsorbed. Each fragment is alone in its cell on a clean face, where a film that grows is crowded and rough. Energies are electronic, with no zero-point energy unless they say so. The slab is Al32Ru32, with its lowest 32 atoms held, in a cell of 1.01 nm² by 25 Å, with a dipole correction. Its k-mesh is 2×2 shifted for structures and 3×3 for energies, which are extrapolated from a Gaussian smearing of 0.2 eV. Each energy had a search for lower electronic states. rev-vdW-DF2's also tested for a magnet, and the other methods have spin only where it found one. Free molecules and solids were relaxed in rev-vdW-DF2 too, in cells and meshes of their own, and each method has one cutoff for them and the slab. Atoms count as bonded within 1.22 times the sum of their covalent radii plus 0.1 Å, and hollows of different stacking aren't told apart. Wavenumbers are with the slab held still, so by the reduced mass the stretch of a bond to one of its atoms is too low, by up to about half where that atom is much the lighter.", "search": "The learned potential PET-MAD relaxed 112 starts, which were made by docking it at random sites. It then tried 96 changes to the lowest. Another learned potential relaxed 144 more starts. DFT relaxed 5 of the proposed structures.", "known_errors": ["Against 9 binding energies of H, O and small molecules on Ru, Rh and Ir, derived from measurements, the mean absolute error was 0.33 eV (29% of the mean size) in rev-vdW-DF2, 0.49 (43%) in r²SCAN+rVV10, 0.33 (29%) in optB88-vdW and 0.29 (25%) in RPBE. In rev-vdW-DF2, all of them were too strong. RPBE's error is mostly that of NH₃ and two alkanes, which it binds too weakly or not at all. In rev-vdW-DF2, 7 differences between them of over 0.2 eV (0.61 on average) were 25% off, and 100% had the right sign. So rev-vdW-DF2 missed our pass mark (0.2 eV and 25%, with differences under 50% off and 85% right in sign). Trends between faces are barely tested. No measured case had a halogen, a precursor or a large ligand, or was on Mo or a compound.", "A random 75 early fragments were searched again, about three times as hard and from another seed. In rev-vdW-DF2 that found a state over 0.1 eV lower (3% of a mean formation energy) in 6 of them, by at most 0.8 eV. The larger ones among them had had about 50 to 65 starts on PET-MAD, where later ones have 112."], "first_starts_that_became_something_else_on_PET-MAD": {"cyclo[C(CH2CH3)CCHCHCH2]* + H*": 3, "cyclo[C(CH2CH3)CH2CHCCH]* + H*": 2, "cyclo[C(CH2CH3)CCCHCH2]* + 2 H*": 1, "cyclo[C(C)(CH2CH3)CH2CHCH]* + H*": 1}, "adsorption_energy_eV": {"reaction": "EtCpH(g) → EtCpH*", "rev-vdW-DF2": -2.18, "r²SCAN+rVV10": -2.37, "optB88-vdW": -2.05, "RPBE": -0.51, "range": "1.86 eV, 105% of their mean size (0.32 eV without RPBE)", "signs": "agree"}, "formation_energy_eV": {"reaction": "7 CH4(g) → EtCpH* + 9 H2(g)", "rev-vdW-DF2": 4.93, "r²SCAN+rVV10": 5.65, "optB88-vdW": 5.03, "RPBE": 7.44, "range": "2.51 eV, 44% of their mean size (0.72 eV without RPBE)", "signs": "agree"}, "desorption": {"about": "Whole, by detailed balance with an ideal gas, assuming that every collision sticks with no barrier, on 15 sites a nm². It may react sooner. The adsorbate's atoms vibrate harmonically on a rigid slab, with imaginary modes and those under 50 cm⁻¹ raised to that, which understates the entropy of what is loosely bound.", "°C": [200, 300, 400], "rev-vdW-DF2_zero_point_change_on_adsorbing_eV": -0.01, "free_energy_of_adsorption_at_10_Pa_eV": {"rev-vdW-DF2": [-0.75, -0.45, -0.15], "r²SCAN+rVV10": [-0.94, -0.64, -0.35], "optB88-vdW": [-0.63, -0.33, -0.03]}, "log10_rate_constant_per_s": {"rev-vdW-DF2": [-4.1, -0.1, 2.7], "r²SCAN+rVV10": [-6.1, -1.8, 1.3], "optB88-vdW": [-2.7, 1.0, 3.6], "range": [3.4, 2.8, 2.3]}, "unbound_at_this_structure_or_too_weakly_bound_for_a_rate_in": ["RPBE"]}, "in_rev-vdW-DF2": {"bonded": "C to 1 Ru (×4)", "bonds_to_the_slab_Å": {"C8–Ru(s)": [2.24], "C9–Ru(s)": [2.25], "C11–Ru(s)": [2.26], "C13–Ru(s)": [2.2]}, "own_bonds_Å": {"C1–C5": 1.52, "C5–C8": 1.52, "C8–C9": 1.44, "C9–C11": 1.5, "C11–C13": 1.44, "C8–C15": 1.54, "C13–C15": 1.52}, "bader_charge_e": -0.56, "bader_charges_e": {"C1": 0.03, "C5": 0.06, "C8": -0.11, "C9": -0.2, "C11": -0.21, "C13": -0.14, "C15": 0.01}, "work_function_eV": {"clean": 4.91, "with_it": 4.1}, "d_band_centre_of_the_bonded_atoms_when_clean_eV": -0.83, "largest_move_of_a_slab_atom_Å": 0.2, "wavenumbers_cm-1": "55 87 105 137 179 226 250 324 334 352 409 463 551 597 707 738 780 805 853 904 911 938 952 959 1001 1033 1044 1094 1107 1165 1223 1243 1265 1298 1303 1322 1364 1371 1418 1422 1440 2650 2831 2848 2864 2910 2967 3017 3038 3051 3066", "poses_and_their_eV_above_it_on_the_structures_mesh": [["C to 1 Ru (×4)", 0.0], ["C to 1 Ru (×3); C to 1 Al and 1 Ru", 0.08], ["C to 1 Ru (×4)", 0.09]], "structure_Å": "C1 0.00 0.00 3.01; H2 -0.14 -0.57 2.05; H3 -0.75 0.81 3.04; H4 -0.25 -0.73 3.80; C5 1.43 0.50 3.16; H6 1.56 0.81 4.22; H7 2.13 -0.34 3.02; C8 1.89 1.68 2.31; C9 1.08 2.85 2.10; H10 0.05 2.93 2.47; C11 1.95 4.07 2.10; H12 1.56 5.01 2.49; C13 3.31 3.65 2.27; H14 4.03 4.31 2.76; C15 3.29 2.19 2.69; H16 4.13 1.56 2.32; H17 3.37 2.16 3.80; Ru(s) 1.35 1.78 0.14; Ru(s) 3.10 4.26 0.16"}, "run_times": ["a search for a fragment's poses with the learned potential PET-MAD (81 atoms): 776 s on 16 vCPUs (Intel Xeon).", "relaxations with a learned potential, and not DFT (81 atoms): 35 s on one shared H100.", "rev-vdW-DF2 relaxation of a slab, 6 runs (64 to 81 atoms): 22 to 326 s each on 16 vCPUs (AMD EPYC, Intel Xeon).", "rev-vdW-DF2 single point on a slab, with a search for lower electronic states, 4 runs (64 to 81 atoms): 15 to 615 s each on 16 vCPUs (AMD EPYC, Intel Xeon).", "r²SCAN+rVV10 single point on a slab, with a search for lower electronic states, 2 runs (64 to 81 atoms): 136 to 202 s each on 16 vCPUs (AMD EPYC, Intel Xeon).", "optB88-vdW single point on a slab, with a search for lower electronic states, 2 runs (64 to 81 atoms): 29 to 73 s each on 16 vCPUs (AMD EPYC, Intel Xeon).", "RPBE single point on a slab, with a search for lower electronic states, 2 runs (64 to 81 atoms): 24 to 91 s each on 16 vCPUs (AMD EPYC, Intel Xeon).", "rev-vdW-DF2 force constants of an adsorbate by finite differences in the DFT code, 3 runs (81 atoms): 344 to 1,350 s each on 16 vCPUs (AMD EPYC, Intel Xeon)."]}